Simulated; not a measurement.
{"fragment": "NH", "formula": "HN", "covered_by": "NH*, 6 in the cell, or 5.9 a nm²", "face": "Ru(0001)", "about": "Part of a network of reactions for the thermal atomic layer deposition of Ru on itself. The slab was cut from the crystal at rev-vdW-DF2's lattice (a = 2.711, c = 4.276 Å), and is 6.4 Å thick, with its lowest 50% of atoms held. In rev-vdW-DF2's tests of this slab with Cl, CO and an adatom, a finer k-mesh than the energies' moved an energy of adsorption by up to 0.01 eV (0.5%), a wider cell (where the site was the same) by 0.01 eV (0.6%), and more held layers by 0.07 eV (3.3%), where the percentages are of those energies' mean size.", "method": "Plane-wave PAW DFT in our DFT code. rev-vdW-DF2 made the structures and vibrations, from starts that learned potentials proposed, and r²SCAN+rVV10, optB88-vdW and RPBE are single points on those structures. optB88-vdW is close kin to rev-vdW-DF2, so their agreement shows little. RPBE has no dispersion, so it binds large fragments too weakly, to the slab and to each other. A star marks what is adsorbed. Energies are electronic, with no zero-point energy unless they say so. PET-MAD ran with D3 dispersion. The slab is Ru64, with its lowest 32 atoms held, in a cell of 1.02 nm² by 22.5 Å, with a dipole correction. Its k-mesh is 2×2 shifted for structures and 3×3 shifted for energies, which are extrapolated from a Gaussian smearing of 0.2 eV. Each energy had a search for lower electronic states. rev-vdW-DF2's also tested for a magnet, and the other methods have spin only where it found one. In a bond or a structure the slab's atoms are marked (s) and the layer's (l), and z is from the slab's highest atom under the layer alone. Atoms count as bonded within 1.22 times the sum of their covalent radii plus 0.1 Å, and hollows of different stacking aren't told apart. Wavenumbers are with the slab held still, so by the reduced mass the stretch of a bond to one of its atoms is too low, by up to about half where that atom is much the lighter. The layer is held still too, so the stretch of a heavy atom's bond to one of its light atoms can be several times too low. The layer's copies are spectators, and whatever the equation names is added to them. Every structure has that same count, which stay whole on the slab but are arranged anew, and its energy is taken against the layer alone, as its own search arranged it, which needn't be the lowest way. What is added can squeeze the spectators into the rest of a small cell, which can cost more than on a wide face at this coverage. Only a metal atom that is added, bare or in a complex, may bond to spectators, and not if one of its ligands is their like. Any other bond to one counts as another species, and so as another step. Whether such a layer would form, or last at a process's temperature, isn't tested here.", "the_layer_alone_in_rev-vdW-DF2": {"copies_by_their_bonds": {"N to 3 Ru": 6}}, "known_errors": ["Against 9 binding energies of H, O and small molecules on Ru, Rh and Ir, derived from measurements, the mean absolute error was 0.33 eV (29% of the mean size) in rev-vdW-DF2, 0.49 (43%) in r²SCAN+rVV10, 0.33 (29%) in optB88-vdW and 0.29 (25%) in RPBE. In rev-vdW-DF2, all of them were too strong. RPBE's error is mostly that of NH₃ and two alkanes, which it binds too weakly or not at all. In rev-vdW-DF2, 7 differences between them of over 0.2 eV (0.61 on average) were 25% off, and 100% had the right sign. So rev-vdW-DF2 missed our pass mark (0.2 eV and 25%, with differences under 50% off and 85% right in sign). Trends between faces are barely tested. No measured case had a halogen, a precursor or a large ligand, or was on Mo or a compound.", "That check is of clean faces. Among spectators only two values were checked, water's binding among O on Ru and CO's barrier to burning among O on Rh (with 0.44 of a layer, against the measured 0.5), and the mean absolute error was 0.18 eV (20% of the mean size) in rev-vdW-DF2, 0.33 (37%) in r²SCAN+rVV10, 0.18 (21%) in optB88-vdW and 0.27 (30%) in RPBE. These are too few for a pass.", "A lower arrangement may exist. A fragment that is no step's reactant has seldom had such a start.", "Of 161 random states and tops on covered faces, a search twice as long from another seed found one lower by over 0.1 eV for 29 (18%), by 1.12 eV at most, and only a higher one for 25. It found one for 1 of the 2 that had none.", "In 14 random cases with no spin in the narrower cells, VASP's r²SCAN+rVV10 gave the saddles' heights over their two ends within 0.008 eV of this program's on average (1.0% of their mean size), and 0.04 eV at worst."], "search": "The learned potential PET-MAD relaxed 56 starts, and then 32 changes to the lowest. Some were set aside, as a spectator broke up (3 starts). Another learned potential relaxed the lowest again. DFT relaxed 5 of the proposed structures.", "reaction": "NH3(g) → NH* + H2(g)", "its_energy_eV": {"covered": {"rev-vdW-DF2": -0.38, "r²SCAN+rVV10": -0.27, "optB88-vdW": -0.35, "RPBE": 0.13, "range": "0.51 eV, 181% of their mean size (0.11 eV without RPBE)", "signs": "differ, but only by RPBE's"}, "clean": {"rev-vdW-DF2": -0.81, "r²SCAN+rVV10": -0.86, "optB88-vdW": -0.8, "RPBE": -0.26}}, "rise_from_the_clean_face_eV": {"rev-vdW-DF2": 0.43, "r²SCAN+rVV10": 0.59, "optB88-vdW": 0.45, "RPBE": 0.39, "range": "0.20 eV, 43% of their mean size (0.16 eV without RPBE)", "signs": "agree"}, "in_rev-vdW-DF2": {"bonded": "N to 3 Ru", "bonded_on_the_clean_face": "N to 3 Ru", "bonds_to_the_slab_Å": {"N1–Ru(s)": [2.02, 2.02, 2.03]}, "own_bonds_Å": {"N1–H2": 1.02}, "bader_charge_e": -0.65, "bader_charges_e": {"N1": -1.02, "H2": 0.36}, "work_function_eV": {"the_layer_alone": 3.56, "with_it": 3.39}, "wavenumbers_cm-1": "364 384 592 651 710 3375", "to_the_nearest_spectators_Å": ["N1–N(l) 3.17", "N1–N(l) 4.07", "N1–N(l) 4.09"], "structure_Å": "N1 0.00 0.00 1.27; H2 -0.01 -0.01 2.29; Ru(s) 0.07 -1.44 -0.15; Ru(s) -1.29 0.74 -0.11; Ru(s) 1.38 0.77 -0.01; N(l) 2.72 1.63 1.21; N(l) -1.26 3.87 1.19; N(l) -2.70 -3.07 1.15"}, "run_times": ["a search for a fragment's layers with the learned potential PET-MAD (104 atoms): 1,012 s on 16 vCPUs (AMD EPYC).", "anneals by molecular dynamics, and relaxations with a learned potential, and not DFT (76 atoms): 72 s on one shared H100.", "relaxations with a learned potential, and not DFT, 2 runs (76 to 78 atoms): 1 s each on one shared H100.", "rev-vdW-DF2 relaxation of a slab in our DFT code, 9 runs (76 to 78 atoms): 35 to 60 s each on 16 vCPUs (AMD EPYC).", "rev-vdW-DF2 single point on a slab in our DFT code, with a search for lower electronic states, 3 runs (76 to 78 atoms): 16 to 322 s each on 16 vCPUs (AMD EPYC).", "a search for a fragment's poses with the learned potential PET-MAD (66 atoms): 71 s on 16 vCPUs (AMD EPYC).", "a search for a fragment's poses among spectators with the learned potential PET-MAD (78 atoms): 98 s on 16 vCPUs (AMD EPYC).", "r²SCAN+rVV10 single point on a slab in our DFT code, with a search for lower electronic states, 2 runs (76 to 78 atoms): 106 to 138 s each on 16 vCPUs (AMD EPYC).", "optB88-vdW single point on a slab in our DFT code, with a search for lower electronic states, 2 runs (76 to 78 atoms): 35 to 42 s each on 16 vCPUs (AMD EPYC).", "RPBE single point on a slab in our DFT code, with a search for lower electronic states, 2 runs (76 to 78 atoms): 30 to 34 s each on 16 vCPUs (AMD EPYC).", "rev-vdW-DF2 force constants of an adsorbate by finite differences in our DFT code (78 atoms): 190 s on 16 vCPUs (AMD EPYC)."]}